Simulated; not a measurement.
{"formula": "Ti4Pd4Au", "space_group": "I4/mmm", "property": "plasma frequency and Fermi velocity", "method": {"name": "r²SCAN", "program": "The DFT code and BoltzTraP2 26.3.1", "known_error": "In our tests on 28 metals, its plasma frequencies missed the measured ones by 13% in the median and were mostly too high, most of all in the magnets Fe and FeSn, at 1.7 and 2.6 times the measured."}, "notes": ["BoltzTraP2 interpolated the bands from 938 irreducible k-points. The sums over the Fermi surface are at 300 K, without spin–orbit coupling. The plasma frequency is Drude's, unscreened. All electrons are taken to have one mean free path λ, which isn't calculated. Correlations that make electrons heavier are left out.", "These are the figures of the magnetic order that is given, and can change much with that order."], "caution": "The crystal's structure or ground state is in some doubt; see the notes after the results.", "structure": {"cell": {"a": 8.435, "c": 3.959}, "sites": [["Ti", "8i", 0.3289, 0, 0], ["Pd", "8h", 0.3305, 0.3305, 0], ["Au", "2a", 0, 0, 0]], "relaxed_in": "r²SCAN", "starting_structure": "a calculated one from the Alexandria database"}, "values": {"plasma_frequency_eV": 2.76, "rms_fermi_velocity_1e5_m_per_s": 2.23, "resistivity_times_mean_free_path_1e-16_ohm_m2": 16.4, "lowest_plasma_frequency_eV": 2.7, "highest_plasma_frequency_eV": 2.78, "resistivity_times_mean_free_path_along_best_axis_1e-16_ohm_m2": 15.9, "resistivity_times_mean_free_path_along_worst_axis_1e-16_ohm_m2": 16.7, "spin_polarisation_of_current_percent": 11}, "ground_state": {"method": "r²SCAN", "program": "dft", "energy_above_hull_meV_per_atom": 92, "magnetic_order": "ferromagnetic", "kind_of_order_is_decided_in_this_method": false}, "notes_on_the_results": {"notes": ["The plasma frequency is 2.78 eV in the ab plane and 2.70 along c, with a root mean square of 2.76.", "The resistivity times λ is 16.7 × 10⁻¹⁶ Ω m² in the ab plane and 15.9 along c, with a harmonic mean of 16.4.", "The mean plasma frequency is 2.05 eV for the majority spin and 1.84 eV for the minority spin, which add in squares. In these sums the two spins have 0.64 and 0.28 states per eV and atom, with root-mean-square velocities of 1.99 and 2.70 × 10⁵ m/s. With one relaxation time, the current's spin polarisation is 11%, in favour of the majority spin.", "The remaining notes are on the crystal's structure and ground state.", "The magnetic order is undecided, since the lowest states are too close to rank with confidence. DFT often gives a metal weak moments that the real one lacks, so this one's may not be real."]}, "run_times": {"this_property": ["r²SCAN single point with band energies, 8 runs (9 atoms, 648 k-points, spin-polarised): from 12 s (bands at 78 k-points) to 71 s (bands at 320 k-points) on 16 vCPUs, summing to 4.4 min.", "BoltzTraP2, band interpolation and Boltzmann transport, 4 runs (9 atoms, 15 bands): from 7 s (78 irreducible k-points) to 16 s (938 irreducible k-points) on 4 vCPUs (AMD EPYC), summing to 39 s.", "Together these used 72 vCPU-minutes."]}}